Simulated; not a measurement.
{"formula": "KClF", "space_group": "I4/mmm", "property": "band gap", "method": {"name": "HSE06, without phonons or spin–orbit coupling, but for the values that name the coupling", "program": "dft"}, "notes": ["Coordinates of k are in the reciprocal axes of the conventional cell."], "values": {"band_gap_eV": 4.38, "gap_type": "indirect", "valence_top_at": "zone-boundary point k = (0.5, 0, 0.5)", "conduction_bottom_at": "zone-boundary point k = (0, 0, 1)", "least_direct_gap_eV": 4.48, "least_direct_gap_at": "zone-boundary point k = (0, 0, 1)", "band_gap_with_spin_orbit_eV": 4.38}, "structure": {"cell": {"a": 3.765, "c": 18.482}, "sites": [["K", "4e", 0, 0, 0.1718], ["Cl", "4e", 0, 0, 0.4437], ["F", "4e", 0, 0, 0.3131]], "relaxed_in": "r²SCAN", "starting_structure": "a calculated one, made by putting other elements into a structure from the Materials Project or the Crystallography Open Database and relaxing it with the learned potential PET-OMat"}, "ground_state": {"method": "r²SCAN", "program": "dft", "energy_above_hull_meV_per_atom": 0, "band_gap_eV": 3.16, "magnetic_order": "none"}, "notes_on_the_results": {"notes": ["Spin–orbit coupling doesn't change the gap in r²SCAN on this structure, and so is taken not to change HSE06's."], "on_the_method": {"known_error": "In our tests on ten ionic halides to which it gave 4 to 6 eV, HSE06 was 1.1 to 2.6 eV narrower than the measured band gap."}}, "run_times": {"this_property": ["HSE06 single point with band energies (6 atoms, 49 k-points, bands at 4 k-points): 5 s on 16 vCPUs (Intel Xeon).", "r²SCAN+SOC single point with band energies (6 atoms, 72 k-points, with a search for the band edges over many further k-points): 5 s on 16 vCPUs (Intel Xeon).", "Together these used 2.7 vCPU-minutes.", "Of these, the runs added for a study of the band edges with spin–orbit coupling (methods run: r²SCAN+SOC) used 80 vCPU-seconds.", "A calculation may also rest on runs that weren't added for it."]}}